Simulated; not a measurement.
{"formula": "SiC", "space_group": "F-43m", "property": "a dopant's or impurity's charge states, levels and formation energy", "of": {"defect": "Se on C's site"}, "series": ["Guests on C's site in SiC (F-43m)", "Se on C's site in different crystals"], "results": {"r²SCAN": {"method": {"name": "r²SCAN supercell at one k-point, searched from several starting structures in PBEsol, corrected for its size, and set against HSE06's band edges, with the energies of the states that are stable or nearly so from a larger supercell of 144 atoms", "program": "VASP 6.6.1 for the supercells and the alignment of the band edges, and our DFT code for the host's permittivities, gap in HSE06 and competing phases, with our own scripts for the search, the relaxations and the size correction", "known_error": "As it's run here, against 16 measured levels of s and p elements on a site (12 in Si or Ge), this method was 0.09 eV off on average, or 7% of the gap (34% at worst), where guessing mid-gap is 31% off. That passed our mark. It gave no value for 2 more. The tests of the method as it's run here weren't blind: the calculation, and our rules for which values count, were refined after results on those cases had been seen, though nothing was fitted to them. Formation energies were checked only for 8 interstitial 3d metals in Si, and were 0.43 eV (16%) from measured ones on average, and mostly too low.", "formation_energies": "They are VASP's, all lowered by 0.05 eV, which is our DFT code's difference from it on single points at a charge of +2, each with its own elements. That is because VASP's PAW files here are lighter."}, "values": {"host_band_gap_in_HSE06_eV": 2.23, "stable_charges": [2, 1, 0], "further_charges_may_be_stable": true, "transition_levels": [{"charges": "+2/+1", "above_valence_band_eV": 1.98, "below_conduction_band_eV": 0.24}, {"charges": "+1/0", "above_valence_band_eV": null, "below_conduction_band_eV": null}], "formation_energy_with_fermi_level_at_valence_band_top_eV": {"+2": 0.39, "+1": 2.37, "0": null}, "formation_energy_with_fermi_level_in_mid_gap_eV": 2.61, "growth_for_these_energies": {"favours_the_defect": "most", "chemical_potentials_from_elements_at_0_K_eV": {"Se": -0.77, "C": -0.59}, "in_equilibrium_with": ["elemental Si", "solid SiSe₂ from the Materials Project"]}, "unpaired_electrons": {"+2": 0, "+1": 1}}, "bader_charges": {"method": "Bader's partition of r²SCAN's density in our DFT code, on VASP's structures and spins, in units of e. They are usually much smaller than formal charges.", "by_the_cell's_charge": {"+2": {"guest": -1.55, "atom_that_it_replaces": -2.89, "nearest_neighbours": [{"element": "Si", "count": 4, "mean_charge": 2.86, "in_the_perfect_crystal": 2.89}]}, "+1": {"guest": -1.51, "atom_that_it_replaces": -2.89, "nearest_neighbours": [{"element": "Si", "count": 4, "mean_charge": 2.82, "in_the_perfect_crystal": 2.89}]}}}, "second_code": {"method": "Our DFT code repeated the stable states in r²SCAN as single points on VASP's structures and spins, with its own PAW files and its own energies of the elements. It then searched each for a lower electronic state, with the spin free and the atoms held. The structures, the band edges, any change in a larger supercell and any hydrogen-like estimate are taken from the first calculation, so those aren't checked.", "levels_above_valence_band": {"(+2/+1)": {"VASP_eV": 1.98, "dft_eV": 1.99, "difference_as_percent_of_the_gap": 0.4}}, "formation_energy_from_the_elements_in_mid_gap": {"VASP_eV": 2.48, "dft_eV": 2.43, "difference_as_percent": -1.9}, "search_by_charge": {"+2": "It found no state more than 0.05 eV lower.", "+1": "It found no state more than 0.05 eV lower."}}}, "HSE06": {"method": {"name": "HSE06 supercell at one k-point, with the atoms relaxed from where r²SCAN left them after a search in PBEsol, and corrected for its size, with r²SCAN's changes of energy in a larger supercell of 144 atoms", "program": "Our DFT code, after the semilocal runs in VASP 6.6.1, with our own scripts for the search, the relaxations and the size correction", "known_error": "As it's run here, against 18 measured levels of s and p elements on a site (13 in Si or Ge), this method was 0.08 eV off on average, or 9% of the gap (36% at worst), and mostly too high, where guessing mid-gap is 32% off. That passed our mark. The tests of the method as it's run here weren't blind: the calculation, and our rules for which values count, were refined after results on those cases had been seen, though nothing was fitted to them."}, "values": {"host_band_gap_eV": 2.23, "stable_charges": [2, 1, 0], "further_charges_may_be_stable": true, "transition_levels": [{"charges": "+2/+1", "above_valence_band_eV": 1.91, "below_conduction_band_eV": 0.32, "doubt": "One of its states may have a widely spread carrier, so it is less sure"}, {"charges": "+1/0", "above_valence_band_eV": 2.19, "below_conduction_band_eV": 0.04, "doubt": "One of its states may have a widely spread carrier, so it is less sure"}]}, "second_code": {"method": "For a random sample, VASP repeated this study in HSE06 with its own PAW files, from the same structures of r²SCAN's, which it relaxed. It shares the host's gap, the step from the supercell's k-point to the valence-band top, the permittivity and r²SCAN's changes in a larger supercell. It tried only the spins that r²SCAN had, and made no search for a lower state.", "levels_above_valence_band": {"(+2/+1)": {"dft_eV": 1.91, "VASP_eV": 1.9, "difference_as_percent_of_the_gap": -0.3}, "(+1/0)": {"dft_eV": 2.19, "VASP_eV": 2.19, "difference_as_percent_of_the_gap": 0.0}}, "formation_energy_from_the_elements_in_mid_gap": {"dft_eV": 2.37, "VASP_eV": 2.34, "difference_as_percent": -1.2}}}, "DD-RSH-CAM": {"method": {"name": "DD-RSH-CAM supercell at one k-point, with the atoms relaxed from where r²SCAN left them after a search in PBEsol, and corrected for its size, with r²SCAN's changes of energy in a larger supercell of 144 atoms", "program": "Our DFT code, after the semilocal runs in VASP 6.6.1, with our own scripts for the search, the relaxations and the size correction", "known_error": "As it's run here, against 16 measured levels of s and p elements on a site (13 in Si or Ge), this method was 0.10 eV off on average, or 10% of the gap (42% at worst), and mostly too high, where guessing mid-gap is 31% off. That passed our mark. It gave no value for 2 more. The tests of the method as it's run here weren't blind: the calculation, and our rules for which values count, were refined after results on those cases had been seen, though nothing was fitted to them."}, "values": {"stable_charges": null, "transition_levels": null}, "second_code": {"method": "For a random sample, VASP repeated this study in DD-RSH-CAM with its own PAW files, from the same structures of r²SCAN's, which it relaxed. It shares the host's gap, the step from the supercell's k-point to the valence-band top, the permittivity and r²SCAN's changes in a larger supercell. It tried only the spins that r²SCAN had, and made no search for a lower state.", "no_value": "Its levels aren't settled, since at a charge of +1 and 0 a carrier has a wide orbital, which in so small a cell gains up to 0.3 eV too much by exchange with itself."}}}, "agreement": "The functionals r²SCAN and HSE06 agree that this defect can turn positive (a donor level), and that it is stable at a charge of +2, +1 and 0. A level counts here however deep it is, and needn't dope the crystal. Further charges may be stable in each. The defect has no settled list of charges in DD-RSH-CAM. The one level that can be compared is (+2/+1): r²SCAN and HSE06 put it 89% and 86% of the way up their gaps, and differ by 3% of the gap. Levels that aren't settled in r²SCAN and DD-RSH-CAM are left out of this comparison, and may differ more. These results aren't independent: the hybrids start from r²SCAN's structures and spins, or from each other's, and try no other charge, and r²SCAN takes HSE06's band edges.", "formation_energy_from_the_elements_in_mid_gap": {"about": "The guest comes from its element at 0 K, and any atom that it replaces returns to its own, so no compound limits their chemical potentials. The Fermi level is in the middle of HSE06's gap, and each method has its own lowest charge there. The elements have r²SCAN's structures and magnetic orders in each method, but for weak moments and moves worth under 0.05 eV, and any change that r²SCAN found in a larger supercell is added in each. Unless it's noted otherwise, the r²SCAN and rev-vdW-DF2 values are VASP's, shifted by our DFT code's difference from it on single points in r²SCAN. The HSE06 value comes from the same code and supercells as its levels, with no dispersion forces. The rev-vdW-DF2 value comes from single points in VASP on r²SCAN's structures and spins, at each charge within 0.5 eV of the lowest in r²SCAN. HSE06's and rev-vdW-DF2's formation energies haven't been checked against measurements.", "r²SCAN": {"program": "VASP, shifted towards our DFT code", "charge": 2, "energy_eV": 2.43}, "HSE06": {"program": "our DFT code", "charge": 2, "energy_eV": 2.37, "by_charge_with_fermi_level_at_valence_band_top_eV": {"+2": 0.14, "+1": 2.04, "0": 4.23}}, "rev-vdW-DF2": {"program": "VASP, shifted towards our DFT code", "charge": 2, "energy_eV": 2.63}, "agreement": {"on_the_sign": "they agree", "spread_eV": 0.26, "spread_as_percent_of_the_mean_size": 10}}, "explaining_quantities": {"about": "These are for the first supercell, and the charges that came out stable, except those whose energy is only an estimate. Each functional relaxes from the last one's structure, and stops once it's predicted to gain under 8 meV more (16 in r²SCAN, after its first step), so distances may be a few hundredths of an Å off its own minimum, or still the last one's. One k-point can split bonds that should be equal, by as much as 6% for a soft centre in a narrow gap, and so a splitting of that size doesn't show a real distortion. A guest's move off its site may be false too. Orbitals are Kohn–Sham ones at the supercell's one k-point, which misses the band edges, and count from that functional's own valence-band top with no correction for the cell's charge, so they aren't transition levels. The nearest atoms needn't all be bonded.", "host_band_edges_on_r²SCAN's_structure_with_the_mean_potentials_aligned": {"r²SCAN": {"valence_band_top_eV": 0.0, "conduction_band_bottom_eV": 1.72}, "HSE06": {"valence_band_top_eV": -0.49, "conduction_band_bottom_eV": 1.74}}, "host_static_permittivity_in_r²SCAN_principal_values": [9.9, 9.9, 9.9], "r²SCAN": {"moments_and_shares": "within VASP's atomic spheres", "nearest_atoms_of_the_replaced_atom_Å": {"Si": [1.89, 1.89, 1.89, 1.89]}, "by_charge": {"+2": {"nearest_atoms_Å": {"Si": [2.22, 2.22, 2.22, 2.23]}, "guest_off_its_site_Å": 0.0, "largest_move_of_a_host_atom_Å": 0.34, "the_cell's_moment_μB": 0, "highest_filled_orbital": {"eV": -0.26, "percent_on_the_guest": 2}, "lowest_empty_orbital": {"eV": 2.02, "percent_on_the_guest": 5}}, "+1": {"no_atom_moved_in_this_functional": true, "nearest_atoms_Å": {"Si": [2.26, 2.26, 2.26, 2.27]}, "guest_off_its_site_Å": 0.01, "largest_move_of_a_host_atom_Å": 0.39, "the_cell's_moment_μB": 1, "moment_on_the_guest_μB": 0.01, "highest_filled_orbital": {"eV": 1.78, "percent_on_the_guest": 5}, "lowest_empty_orbital": {"eV": 2.04, "percent_on_the_guest": 5}}}}, "HSE06": {"moments_and_shares": "Hirshfeld's and Voronoi's, in our DFT code", "nearest_atoms_of_the_replaced_atom_Å": {"Si": [1.89, 1.89, 1.89, 1.89]}, "by_charge": {"+2": {"nearest_atoms_Å": {"Si": [2.24, 2.24, 2.24, 2.24]}, "guest_off_its_site_Å": 0.0, "largest_move_of_a_host_atom_Å": 0.36, "the_cell's_moment_μB": 0, "highest_filled_orbital": {"eV": -0.26, "percent_on_the_guest": 1}, "lowest_empty_orbital": {"eV": 2.54, "percent_on_the_guest": 2}}, "+1": {"nearest_atoms_Å": {"Si": [2.25, 2.25, 2.25, 2.26]}, "guest_off_its_site_Å": 0.01, "largest_move_of_a_host_atom_Å": 0.38, "the_cell's_moment_μB": 1, "moment_on_the_guest_μB": 0.02, "highest_filled_orbital": {"eV": 2.1, "percent_on_the_guest": 2}, "lowest_empty_orbital": {"eV": 2.61, "percent_on_the_guest": 2}}, "0": {"nearest_atoms_Å": {"Si": [2.26, 2.26, 2.27, 2.28]}, "guest_off_its_site_Å": 0.02, "largest_move_of_a_host_atom_Å": 0.41, "the_cell's_moment_μB": 0, "highest_filled_orbital": {"eV": 2.16, "percent_on_the_guest": 2}, "lowest_empty_orbital": {"eV": 3.06, "percent_on_the_guest": 2}}}}, "DD-RSH-CAM": {"moments_and_shares": "Hirshfeld's and Voronoi's, in our DFT code", "nearest_atoms_of_the_replaced_atom_Å": {"Si": [1.89, 1.89, 1.89, 1.89]}, "by_charge": {"+2": {"is_settled": false, "nearest_atoms_Å": {"Si": [2.24, 2.24, 2.24, 2.24]}, "guest_off_its_site_Å": 0.0, "largest_move_of_a_host_atom_Å": 0.36, "the_cell's_moment_μB": 0, "highest_filled_orbital": {"eV": -0.27, "percent_on_the_guest": 1}, "lowest_empty_orbital": {"eV": 2.77, "percent_on_the_guest": 2}}, "+1": {"is_settled": false, "nearest_atoms_Å": {"Si": [2.25, 2.25, 2.25, 2.26]}, "guest_off_its_site_Å": 0.01, "largest_move_of_a_host_atom_Å": 0.38, "the_cell's_moment_μB": 1, "moment_on_the_guest_μB": 0.02, "highest_filled_orbital": {"eV": 2.03, "percent_on_the_guest": 2}, "lowest_empty_orbital": {"eV": 2.85, "percent_on_the_guest": 2}}, "0": {"is_settled": false, "nearest_atoms_Å": {"Si": [2.26, 2.26, 2.27, 2.28]}, "guest_off_its_site_Å": 0.01, "largest_move_of_a_host_atom_Å": 0.41, "the_cell's_moment_μB": 0, "highest_filled_orbital": {"eV": 2.09, "percent_on_the_guest": 2}, "lowest_empty_orbital": {"eV": 3.29, "percent_on_the_guest": 2}}}}}, "structure": {"host": {"relaxed_in": "r²SCAN", "relaxed_by": "our DFT code", "cell": {"a": 4.357}, "sites": [["Si", "4a", 0, 0, 0], ["C", "4c", 0.25, 0.25, 0.25]], "starting_structure": "a measured one from the Crystallography Open Database"}, "defect_in_r²SCAN": {"supercell_vectors_Å": [[0.0, -4.357, 8.713], [8.713, 0.0, 4.357], [-4.357, 8.713, 0.0]], "the_16_nearest_atoms_from_the_guest_by_charge_Å": {"+2": [["Si", -1.29, -1.28, -1.28], ["Si", 1.28, 1.28, -1.28], ["Si", -1.28, 1.29, 1.28], ["Si", 1.29, -1.29, 1.29], ["C", 2.21, 0.0, -2.21], ["C", 0.0, 2.21, 2.21], ["C", -2.21, -2.21, 0.0], ["C", 2.21, 2.21, 0.0], ["C", -0.01, -2.22, -2.21], ["C", 2.21, 0.0, 2.21], ["C", 2.21, -2.22, 0.0], ["C", -2.21, 0.0, 2.22], ["C", 0.0, -2.21, 2.22], ["C", 0.0, 2.21, -2.22], ["C", -2.21, 2.22, 0.0], ["C", -2.22, 0.0, -2.21]], "+1": [["Si", -1.3, 1.31, 1.3], ["Si", 1.3, 1.31, -1.31], ["Si", -1.31, -1.3, -1.31], ["Si", 1.31, -1.31, 1.31], ["C", 2.21, 0.0, -2.22], ["C", 2.22, 0.02, 2.21], ["C", -0.01, -2.21, 2.22], ["C", 2.21, -2.22, -0.01], ["C", -2.21, 0.0, 2.22], ["C", -2.22, -2.21, 0.01], ["C", 0.01, 2.22, 2.21], ["C", 0.0, -2.22, -2.21], ["C", 2.22, 2.22, 0.0], ["C", -2.22, 2.22, -0.01], ["C", -2.22, 0.01, -2.22], ["C", -0.01, 2.22, -2.22]]}}}, "notes": {"on all the methods": ["Charges from +2 to 0 were calculated, in a supercell of 72 atoms whose images lie 9.7 Å apart. There, at one mean-value k-point, away from Γ, VASP relaxed 21 defect structures with PBEsol, and then, with r²SCAN, the best at each charge that the defect held. A relaxation stops, often at its first step in the second functional, once it is predicted to gain under 4 meV more in the first or 8 meV in the second (16 after its first step), and that gain is counted. One that runs out of steps may have up to 50 meV left. The size correction (after Kumagai and Oba) uses a static permittivity of 9.9. Of the structures in PBEsol, 12 began from random distortions, at charges of +2, +1 and 0. Where PBEsol left other forms near the best there, the lowest few were relaxed in r²SCAN too. That stage found no clearly lower state that is counted.", "Every value leaves out spin–orbit coupling, which in r²SCAN hardly changes the host's gap.", "The host was relaxed with its symmetry kept. On a coarser k-mesh that both codes took, VASP's gap with the supercell's PAW files differs from our DFT code's in HSE06 by +0.004 eV (+0.2%), and in DD-RSH-CAM by +0.025 eV (+1.0%).", "DD-RSH-CAM's share of exact exchange comes from the electronic permittivity in r²SCAN, and wasn't made self-consistent. Fitted to the screening in the random-phase approximation on r²SCAN's bands, its inverse range is 1.45 Å⁻¹.", "The search can still miss a lower structure. In 91 settled defects of a random sample, twelve further random starting structures at each charge that they held lowered the least energy at some Fermi level by over 0.1 eV in 11, in r²SCAN's first supercell. The median of those falls was 0.4 eV (17% of the gap), and the largest 1.9 eV. Counting unstable charges too, 27 of 424 states fell by over 0.1 eV. This record's values include no such further random structures.", "To scale any error here, 0.1 eV is 4.5% of this crystal's gap in HSE06. The tests and other runs of ours that the methods' notes cite mostly used earlier builds of the programs."], "on r²SCAN": ["Aligned by the mean electrostatic potential, HSE06's valence-band top lies 0.49 eV below r²SCAN's, and its conduction-band bottom 0.01 eV above r²SCAN's, whose gap is 1.72 eV with the supercell's settings. Unless it is said below, a deep level stays put while those edges move, so its depth changes by that edge's shift.", "With r²SCAN, VASP also relaxed the states that are stable or nearly so in a larger supercell, of 144 atoms whose images lie 12.7 Å apart, and corrected them likewise. That changed their energies by −0.09 eV at +2, −0.01 eV at +1 and −0.03 eV at 0. The results include those changes, while the structures and the relaxation that follows a capture are the first cell's. Any other charge takes the change of the nearest one that was repeated. Counting from the valence-band top, the first cell alone gave (+2/+1) at 1.90 eV; (+1/0) not settled.", "The level (+1/0) isn't given: a further electron may well be held like the one before it, but this method can't show how deeply. It isn't known whether the defect can turn negative. At a charge of +1 the electron has a wide orbital made of the band's own states, so that electron's energy is counted from the conduction-band bottom, and moves with it from r²SCAN to HSE06.", "At a charge of +2, it has 4 Si at 2.22 Å, where C had 4 Si at 1.89 Å. At a charge of +1, with one unpaired electron and 34% of the atoms' spin on four Si and one Se, it has 4 Si at 2.26 Å, where C had 4 Si at 1.89 Å.", "The following capture's numbers are only for information, and aren't settled, since a carrier has a wide orbital, which so small a cell confines. At a charge of +1 the defect can capture a hole from the valence-band top, which frees 1.98 eV. The atoms then move, by 0.5 amu^½ Å in mass-weighted distance, and give 0.13 eV to phonons, so the emission peaks at 1.85 eV. Of that relaxation, 0.05 eV is the correction for the cell's size, mostly for the ions' polarisation beyond it. The motion and its forces are only those within the cell. By the forces that set off that motion, the phonons' mean energy is 79 meV, and so the Huang–Rhys factor is 1.7. That makes the band 0.24 eV wide at half its height in the cold, and 0.25 eV at 300 K. The two states' parabolas cross 6.5 eV up, which is the classical barrier to capture without light. Any error in HSE06's gap passes into these energies.", "These further numbers aren't settled. By r²SCAN's own states, at +2, +1 and 0, (+1/0) lies 0.05 eV inside the conduction band. A carrier in a wide orbital is counted from its band edge there, and moves with it from r²SCAN to HSE06. The energy of so spread an electron depends on the cell. At its one k-point, the perfect crystal's lowest empty level lies 0.70 eV above the conduction-band bottom.", "These numbers aren't settled, and are only for information. With the Fermi level at the valence-band top, the formation energy came out at 4.55 eV or less at a charge of 0. A bound isn't a run's energy, but that of the next charge with a weakly bound carrier added.", "The supercell's shape and volume were held, and the strain around this Se reaches its images, so the formation energies may be too high or too low.", "The chemical potentials rest on energies at 0 K in r²SCAN, by our DFT code, of the elements, the host and any competing phases, each relaxed within its symmetry and searched for lower magnetic states in small cells. Those phases were picked from lists of known and predicted crystals by earlier calculations and learned potentials' estimates, so one may have been missed. Unmeasured cells that seem to be only the host with a little of the guest weren't counted.", "Only the nearest neighbours are listed, so longer bonds may be left out."], "on HSE06": ["Our DFT code then relaxed the perfect cell and three of the defect's structures in HSE06, on the same lattice. The perfect cell's atoms hardly moved. The valence-band top is the perfect cell's highest level, moved by HSE06's step from its k-point to the true top, and the gap of 2.2 eV is HSE06's by our DFT code.", "A carrier is widely spread in the hybrid. Such an electron's level is less sure.", "At each structure's end our DFT code searched for a lower electronic state, with the net spin free. The atoms were held in that search, so it can miss a state that is lower only once they have moved. For the states that count it found none more than 0.03 eV lower.", "With r²SCAN, VASP also relaxed the states that are stable or nearly so in a larger supercell, of 144 atoms whose images lie 12.7 Å apart, and corrected them likewise. That changed their energies by −0.09 eV at +2, −0.01 eV at +1 and −0.03 eV at 0. HSE06 wasn't run in that cell, and its energies at those charges are given the same changes. Any other charge takes the change of the nearest one that was repeated.", "As the Fermi level rises through the gap, the defect's charge goes from +2 to +1, then 0. (+2/+1) lies 1.91 eV above the valence-band top and 0.32 eV below the conduction-band bottom. (+1/0) lies 2.19 eV above the valence-band top and 0.04 eV below the conduction-band bottom. No negative state was found to be stable in the gap.", "Counting from the valence-band top, the study from r²SCAN's energies, in the same gap, has (+2/+1) at 1.98 eV; (+1/0) not settled.", "At a charge of +2, it has 4 Si at 2.24 Å, where C had 4 Si at 1.89 Å. At a charge of +1, with one unpaired electron, it has 4 Si at 2.25 Å, where C had 4 Si at 1.89 Å. At a charge of 0, it has 4 Si at 2.27 Å, where C had 4 Si at 1.89 Å.", "The defect's own relaxation in HSE06 gained 0.01 eV at +2, 0.00 eV at +1 and 0.00 eV at 0. At a charge of +1 and 0 a carrier has a wide orbital, which in so small a cell gains up to 0.18 eV too much by exchange with itself, so it may be bound that much less.", "The following capture's numbers are only for information, and aren't settled, since a carrier has a wide orbital, which so small a cell confines. At a charge of +1 the defect can capture a hole from the valence-band top, which frees 1.91 eV. The atoms then move, by 0.3 amu^½ Å in mass-weighted distance, and give 0.12 eV to phonons, so the emission peaks at 1.79 eV. Of that relaxation, 0.07 eV is the correction for the cell's size, mostly for the ions' polarisation beyond it. The motion and its forces are only those within the cell. They relax too little within the cell for the phonons' energy to be told from noise, but by a classical estimate the band is 0.18 eV wide at half its height at 300 K. As it came, that energy is 80 meV, for a Huang–Rhys factor of 1.5, which is only for information. The two states' parabolas cross 6.7 eV up, which is the classical barrier to capture without light. Any error in HSE06's gap passes into these energies.", "No run was made at a negative charge, since the search stops where PBEsol shows no level of the defect's own for more electrons, so such a state isn't ruled out.", "Only the nearest neighbours are listed, so longer bonds may be left out."], "on DD-RSH-CAM": ["Our DFT code then relaxed the perfect cell and three of the defect's structures in DD-RSH-CAM, on the same lattice. The perfect cell's atoms hardly moved. The valence-band top is the perfect cell's highest level, moved by DD-RSH-CAM's step from its k-point to the true top, and the gap of 2.4 eV is DD-RSH-CAM's by our DFT code. DD-RSH-CAM's share of exact exchange falls from 100% at short range to 15% at long range, which is the inverse of the crystal's electronic permittivity, and is half way between at 0.3 Å.", "At each structure's end our DFT code searched for a lower electronic state, with the net spin free. The atoms were held in that search, so it can miss a state that is lower only once they have moved. For the states that count it found none more than 0.03 eV lower.", "With r²SCAN, VASP also relaxed the states that are stable or nearly so in a larger supercell, of 144 atoms whose images lie 12.7 Å apart, and corrected them likewise. That changed their energies by −0.09 eV at +2, −0.01 eV at +1 and −0.03 eV at 0. DD-RSH-CAM wasn't run in that cell, and its energies at those charges are given the same changes. Any other charge takes the change of the nearest one that was repeated.", "Its levels in DD-RSH-CAM aren't settled, since at a charge of +1 and 0 a carrier has a wide orbital, which in so small a cell gains up to 0.3 eV too much by exchange with itself.", "Counting from the valence-band top, the study from r²SCAN's energies, in HSE06's gap of 2.2 eV, has (+2/+1) at 1.98 eV; (+1/0) not settled. That puts (+2/+1) 0.24 eV below HSE06's conduction-band bottom.", "These further numbers aren't settled. By DD-RSH-CAM's own states, at +2, +1 and 0, (+2/+1) lies 0.45 eV below the conduction-band bottom, and (+1/0) lies 0.18 eV below the conduction-band bottom. The energy of so spread an electron depends on the cell. At its one k-point, the perfect crystal's lowest empty level lies 0.74 eV above the conduction-band bottom, and the electron gains up to 0.31 eV by exchange with itself."]}, "run_times": ["HSE06 single point, with a search for lower states, in our DFT code (72 atoms): 85 s on 8 vCPUs (AMD EPYC).", "HSE06 relaxation, with a search for lower states, in our DFT code (72 atoms): 34 s on 8 vCPUs (AMD EPYC).", "HSE06 band edges of the host in our DFT code (2 atoms): 5 s on 16 vCPUs (AMD EPYC).", "HSE06 relaxation, with a search for lower states, in our DFT code, 3 runs (72 atoms): 15 to 22 s each on one H200.", "DD-RSH-CAM single point, with a search for lower states, in our DFT code (72 atoms): 107 s on 8 vCPUs (AMD EPYC).", "DD-RSH-CAM relaxation, with a search for lower states, in our DFT code (72 atoms): 48 s on 8 vCPUs (AMD EPYC).", "DD-RSH-CAM band edges of the host in our DFT code (2 atoms): 7 s on 16 vCPUs (AMD EPYC).", "DD-RSH-CAM relaxation, with a search for lower states, in our DFT code, 3 runs (72 atoms): 17 to 41 s each on one H200.", "HSE06 single point, with a search for lower states, in our DFT code (72 atoms): 19 s on one H200.", "HSE06 single point of a reference in our DFT code, 2 runs (3 to 4 atoms): 16 to 19 s each on 8 vCPUs (AMD EPYC).", "r²SCAN single point, with a search for lower states, in our DFT code, 3 runs (72 atoms): 24 to 39 s each on 8 vCPUs (AMD EPYC, Intel Xeon).", "r²SCAN single point of a reference in our DFT code, 2 runs (3 to 4 atoms): 3 to 5 s each on 8 vCPUs (AMD EPYC)."]}